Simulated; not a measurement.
{"formula": "Ti2Ag", "space_group": "I4/mmm", "property": "relaxed structure and ground state", "method": {"name": "RPBE", "program": "dft", "in_general": "The crystal is relaxed with density functional theory in a plane-wave PAW code, using RPBE, a GGA functional, with spin. DFT starts from a learned potential's guess (PET-MAD or PET-OMat) where that lies near the starting structure, and from the starting structure too where the guess goes far. A few collinear magnetic orders are tried wherever a moment survives, and the relaxation keeps the starting symmetry unless such an order lowers it. All this is at 0 K, for perfectly ordered crystals, without zero-point energy, spin–orbit coupling, a Hubbard U or long-range dispersion forces."}, "values": {"volume_Å3_per_atom": 17.92, "density_g_per_cm3": 6.29, "formation_energy_eV_per_atom": -0.057, "band_gap_eV": 0.0, "magnetic_order": "none"}, "structure": {"cell": {"a": 2.973, "c": 12.166}, "sites": [["Ti", "4e", 0, 0, 0.3271], ["Ag", "2a", 0, 0, 0]], "relaxed_in": "RPBE", "starting_structure": "a calculated one from the Materials Project", "before_relaxation": {"space_group": "I4/mmm", "cell": {"a": 2.945, "c": 11.824}, "sites": [["Ti", "4e", 0, 0, 0.3285], ["Ag", "2a", 0, 0, 0]]}}, "notes_on_the_results": {"notes": ["Relaxed Ti₂Ag: space group I4/mmm, 3 atoms in the primitive cell, 17.92 Å³ per atom, 6.29 g/cm³", "Neighbours: Ti has 8 Ti (4 at 2.82 and 4 at 2.97 Å) and 4 Ag at 2.97 Å [cuboctahedron]. Ag has 4 Ag at 2.97 Å and 8 Ti at 2.97 Å [cuboctahedron].", "Formation energy: −0.057 eV per atom, from hcp Ti (space group P6_3/mmc) and fcc Ag (space group Fm-3m).", "Magnetism: no moments. No lower state came from starting with parallel spins.", "Band gap (RPBE): none, so it is a metal. The density of states at the Fermi level, averaged over about 0.1 eV, is 0.70 per eV per atom."]}, "run_times": {"this_calculation": ["RPBE single point, 4 runs (3 atoms): from 3 s (576 k-points, light settings) to 6 s (576 k-points, spin-polarised, light settings) on 4 vCPUs, summing to 17 s.", "RPBE relaxation, 2 runs (3 atoms): 10 s (800 k-points, 7 steps) and 25 s (4,096 k-points, 8 steps) on 4 vCPUs.", "RPBE single point with band energies (3 atoms, 800 k-points, bands at 346 k-points): 8 s on 4 vCPUs (Intel Xeon).", "Together these used 4.0 vCPU-minutes."]}}